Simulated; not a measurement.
{"formula": "Pd4S", "space_group": "P-42_1c", "property": "electric field gradients and quadrupole couplings", "method": {"name": "r²SCAN", "program": "dft", "known_error": "In our tests on 74 crystals, 83 quadrupole couplings of various elements lay typically 10% from the measured ones, and within 25% four times in five, though small ones can be far off."}, "notes": ["The gradients are for atoms at rest. Vzz is the tensor's principal value of largest size. A coupling is the size of eQVzz/h, for the isotope's tabulated quadrupole moment Q (Stone, IAEA, INDC(NDS)-0833, 2021)."], "structure": {"cell": {"a": 5.151, "c": 5.616}, "sites": [["Pd", "8e", 0.1485, 0.2678, 0.3422], ["S", "2a", 0, 0, 0]], "relaxed_in": "r²SCAN", "starting_structure": "a calculated one from the Materials Project"}, "values": {"sites": {"Pd": {"Vzz_1e21_V_per_m2": null}, "S": {"Vzz_1e21_V_per_m2": 1.11, "asymmetry": 0.0, "Vzz_axis": "along c", "isotope": "33S", "quadrupole_coupling_size_MHz": 1.86, "highest_NQR_line_MHz": 0.931}}}, "ground_state": {"method": "r²SCAN", "program": "dft", "energy_above_hull_meV_per_atom": 0, "magnetic_order": "none"}, "notes_on_the_results": {"notes": ["In 10²¹ V/m², Vzz comes out as +6.36 (asymmetry 0.15) at Pd. That isn't given as a value, since it's what is left of large parts that cancel, on which our codes have disagreed.", "By Löwdin's projections, S's p orbital along the axis of Vzz holds 1.42 electrons, and the two across it 1.43 each on average. These counts move charge from anions to cations, so they compare only between sites with like neighbours, and to about 0.03 electron. So small an imbalance says little about the gradient."]}, "run_times": {"this_property": ["r²SCAN single point with electric field gradients (10 atoms, 2,560 k-points): 13 s on 16 vCPUs (AMD EPYC).", "r²SCAN single point with electric field gradients (10 atoms, 1,296 k-points): 31 s on 4 vCPUs (AMD EPYC).", "r²SCAN single point (10 atoms, 588 k-points): 25 s on 4 vCPUs (AMD EPYC).", "Together these used 7.2 vCPU-minutes."]}}